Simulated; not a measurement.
{"material": "amorphous Sb₃₁Ge₂₃P₇Se₃₉", "nominal_atomic_percent": {"Ge": 23.0, "P": 7.0, "Sb": 31.0, "Se": 39.0}, "how_its_cells_were_made": "A learned potential (a NEP) cooled 6 melts of about 100 atoms (starting temperature 1200 K) at 0.7 K/ps, under 0.3 GPa, and another, PET-MAD, annealed them. VASP, in r²SCAN+rVV10 without spin, then relaxed each glass's atoms and volume at 0 K. The melts were cooled under a load, which was chosen to bring six trial glasses near their measured densities. So fast a quench leaves more disorder than a real glass has, and the composition may really crystallise or unmix.", "cell": "Number 6 of 6. One cell's values scatter about the glass's.", "atoms_in_the_cell": {"Ge": 23, "P": 7, "Sb": 31, "Se": 39}, "structure": {"method": "A learned potential's quench, last relaxed in r²SCAN+rVV10 by our DFT code.", "cubic_cell_side_angstrom": 14.128, "positions_angstrom": {"Ge": [[8.89, 7.3, 1.58], [6.9, 8.84, 10.89], [6.4, 2.34, 8.54], [1.84, 2.78, 1.99], [5.06, 5.88, 9.13], [8.85, 13.98, 13.02], [10.27, 5.56, 2.63], [1.56, 6.72, 9.24], [14.07, 5.1, 10.58], [3.37, 10.01, 10.92], [4.51, 11.36, 12.64], [5.47, 13.41, 11.73], [13.34, 11.07, 2.86], [4.55, 6.73, 12.74], [0.37, 0.76, 4.61], [12.05, 11.29, 8.06], [11.8, 6.38, 13.27], [3.23, 13.68, 8.96], [1.36, 13.95, 12.06], [2.03, 3.53, 8.43], [5.77, 6.18, 3.42], [1.19, 10.9, 9.84], [0.13, 9.1, 6.63]], "P": [[9.21, 9.04, 10.3], [9.76, 11.67, 7.98], [5.36, 7.94, 0.42], [0.91, 13.27, 9.69], [8.8, 9.76, 8.23], [6.72, 6.4, 1.19], [6.23, 6.57, 11.07]], "Sb": [[11.93, 4.33, 0.92], [4.26, 1.76, 4.77], [8.85, 5.88, 8.75], [12.03, 6.59, 4.39], [6.15, 12.98, 6.0], [1.73, 10.31, 3.73], [3.33, 13.05, 2.35], [10.37, 3.47, 8.31], [10.06, 1.72, 3.54], [12.61, 2.74, 4.23], [12.86, 9.65, 10.09], [12.33, 4.52, 6.44], [5.27, 9.91, 9.02], [10.06, 7.78, 7.01], [14.03, 5.16, 2.71], [6.01, 12.13, 1.92], [0.13, 2.09, 13.29], [13.82, 13.16, 7.32], [5.5, 9.67, 3.38], [6.7, 9.85, 13.4], [1.99, 6.77, 1.25], [11.83, 1.74, 11.7], [8.08, 4.84, 11.81], [8.43, 9.34, 3.28], [9.51, 13.2, 10.34], [11.46, 0.02, 1.55], [11.73, 9.99, 0.03], [8.82, 4.57, 4.59], [9.89, 14.12, 5.89], [6.61, 4.04, 0.08], [7.76, 7.34, 5.24]], "Se": [[6.53, 3.84, 3.57], [0.51, 0.69, 2.15], [3.6, 0.81, 11.15], [1.91, 2.89, 4.55], [9.62, 10.85, 11.6], [2.17, 9.36, 1.41], [9.93, 2.0, 13.58], [11.83, 9.23, 2.54], [6.71, 12.99, 9.77], [2.72, 1.51, 7.46], [9.64, 7.59, 13.42], [4.18, 4.51, 13.52], [2.63, 7.99, 12.08], [1.16, 8.0, 4.83], [3.63, 13.32, 5.27], [12.24, 10.11, 5.95], [13.52, 11.83, 0.58], [11.99, 13.31, 11.77], [3.39, 5.8, 3.22], [4.38, 7.72, 7.84], [0.73, 4.6, 12.78], [7.27, 2.59, 10.79], [11.79, 0.74, 7.56], [6.14, 10.42, 5.82], [12.06, 12.88, 3.83], [9.48, 12.59, 0.83], [6.58, 4.78, 7.63], [6.52, 0.37, 13.57], [7.25, 13.52, 3.74], [1.78, 5.4, 7.08], [14.11, 2.94, 9.49], [2.76, 12.35, 13.9], [8.49, 2.11, 6.99], [1.77, 10.61, 7.48], [13.42, 7.7, 8.4], [13.46, 8.08, 13.38], [3.58, 4.31, 10.14], [4.22, 1.39, 2.1], [11.68, 5.57, 10.95]]}}, "density": {"method": "The volume that VASP's r²SCAN+rVV10 gave after the learned potential's quench.", "known_error": "It was about 4% under the measured density in 32 chalcogenide glasses and films.", "g_per_cm3": 5.15}, "thermal_conductivity": {"method": "Calculated by the harmonic theory of Allen and Feldman, in r²SCAN+rVV10 without spin, by our plane-wave PAW DFT code. That relaxed the cell's atoms again at its volume, to 0.003 eV/Å, and found its force constants by perturbation theory, at 300 eV and Γ. They were interpolated to 4×4×4 wavevectors. The long-ranged forces of the Born charges are left out in this cell, and the levels there are smeared by 0.05 eV. A mode's diffusivity sums its couplings to the others by the heat flux, and we gave that sum's delta function a Gaussian's standard deviation of 0.39 meV, which is four spacings of the lower half of the modes. The modes have Bose–Einstein statistics, and the structure is frozen at every temperature. Anharmonicity, the long free paths of sound waves, any electrons' heat and a film's interfaces are left out.", "known_error": "It usually reads low, and it failed its check on changes. For about 35 chalcogenide glasses and films at room temperature, it gave a median of about 0.75 of the measured value, and 0.6 to 1.15 for eight in ten. Most bulk selenides read about 0.7, as did Ge₂Sb₂Te₅, the best-measured film, while one laboratory's films and two Te-rich glasses mostly read high. It followed the changes among bulk Ge–Ga–Se glasses, but among like tellurides it did worse than assuming none. Other temperatures are unchecked, and many such glasses soften or crystallise below 600 K.", "at_300_k_w_per_m_k": 0.162, "along_x_y_and_z_at_300_k_w_per_m_k": [0.164, 0.156, 0.165], "by_temperature_w_per_m_k": {"100 K": 0.148, "150 K": 0.156, "200 K": 0.159, "250 K": 0.161, "300 K": 0.162, "400 K": 0.163, "500 K": 0.163, "600 K": 0.163}, "notes_on_the_results": {"cautions": ["Its response to a field was very uneven, or off by over 10% by the program's estimate, so it was run again without the field."]}}, "run_times": ["r²SCAN+rVV10 relaxation, perturbation theory with a field and Allen–Feldman sums in our DFT code (100 atoms): 908 s on 16 vCPUs (AMD EPYC).", "r²SCAN+rVV10 relaxation, perturbation theory and Allen–Feldman sums in our DFT code (100 atoms): 817 s on 16 vCPUs (AMD EPYC)."]}